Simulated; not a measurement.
{"formula": "ErPaN2Se", "space_group": "I4mm", "property": "Bader charges", "method": {"name": "r²SCAN, with Bader's analysis of the density", "program": "our DFT code", "known_error": "In our tests on ten compounds of lanthanides with 4f in the core, our DFT code's charge on the lanthanide was 0.03 to 0.08 e higher than VASP's, and no other element's differed by more."}, "notes": ["A Bader charge is not an oxidation state: in a salt it's usually smaller, and in an alloy it also counts how the atoms share the space.", "Our own script averages the atoms' charges, and gives any maximum of the density on a bond between two like atoms of a non-metal or metalloid to those atoms.", "The values leave out spin–orbit coupling.", "The remaining notes are on the crystal's structure and ground state.", "Few compounds of Pa have been made, so a missing competing phase is likelier than usual.", "Er is calculated as trivalent, with its 4f electrons held in the core, so their moment and levels are left out. Its PAW file is pslibrary's, regenerated with an added f projector that was set by agreement with VASP.", "The gap in r²SCAN is typically 20 to 30% too narrow, by our tests.", "With spin–orbit coupling a gap in r²SCAN is usually too narrow, so it needn't be nearer the real one than the gap without.", "The ground state's values with spin–orbit coupling are our DFT code's without it, plus the changes that VASP finds in r²SCAN, since our DFT code can't add it with our PAW files that hold 4f electrons in the core."], "caution": "The crystal's structure or ground state is in some doubt; see the notes after the results.", "values": {"mean_charges_e": {"Er": 1.97, "Pa": 2.5, "N": -1.59, "Se": -1.28}, "mean_basin_volumes_Å3": {"Er": 14.6, "Pa": 18.3, "N": 12.5, "Se": 32.5}}, "structure": {"cell": {"a": 3.873, "c": 12.063}, "sites": [["Er", "2a", 0, 0, 0], ["Pa", "2a", 0, 0, 0.3213], ["N", "4b", 0, 0.5, 0.4029], ["Se", "2a", 0, 0, 0.6578]], "relaxed_in": "r²SCAN", "starting_structure": "a calculated one from the Alexandria database"}, "ground_state": {"method": "r²SCAN", "program": "our DFT code", "energy_above_hull_meV_per_atom": 0, "magnetic_order_without_4f_moments": "none"}, "notes_on_the_results": {"notes": ["The remaining notes are on the crystal's structure and ground state.", "The ground state's band edges weren't searched for again with spin–orbit coupling, so its gap with that may be too wide."]}, "run_times": {"this_property": ["Our DFT code, r²SCAN single point with Bader charges (5 atoms, 400 k-points): 30 s on 4 vCPUs (Intel Xeon)."]}}